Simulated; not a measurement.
{"material": "amorphous SiO₂/largely crystalline HfO₂ with an oxide layer of 75% Mg and 25% B", "family": "dipole layers between amorphous silica and largely crystalline hafnia", "design": {"dopant": "Mg", "codopant": "B", "share": 25}, "added_cations_1e14_per_cm2": {"B": 1.81, "Mg": 5.44}, "method": "Learned potentials made this structure. NEP89 quenched the two films, and PET-MAD relaxed them, and then, with every mass set to 25 u, melted the middle of the stack at 5000 K, held it at 3200 K for 4.5 ps, cooled it to 1400 K in 9 ps and then to 100 K, and relaxed it. r²SCAN at 500 eV (PAW, Γ point, dipole correction) then relaxed it for up to 12 steps, towards 0.12 eV/Å. Atoms tagged 0 stayed where the potentials put them, and those tagged 2 moved as one body. The undoped stacks' and crystalline oxides' values were calculated beforehand in the DFT code, with the same PAW files. A threshold shift is the vacuum step of a blank, which is the same stack with a layer of HfO₂, less this stack's.", "check_against_measurements": "This method missed its check: for six elements, differences between mean shifts were 0.32 V off, where 0.25 was allowed and predicting no change gives 0.44. That supports a large change's direction, and not its size. The other quantities are unchecked.", "limits": "There is no silicon channel, gate metal or fixed charge, and the layer was put at the interface by hand. The potentials have no explicit long-range electrostatics. PET-MAD's energies favour large dipoles more than r²SCAN's do, so it probably exaggerates differences between layers. The slab's free faces can set its gap. The melt's height is fixed by an assumed volume for each oxide, which the added thickness mostly repeats.", "note": "This is one small glass. Its step scatters from glass to glass by 0.6 to 1.2 V, depending on the layer, so only the mean of many is a prediction. A state's shares are as the DFT code divides it among the atoms, and another division would give other shares.", "zero_of_the_shifts": "The blank only adds HfO₂ to HfO₂, which should shift nothing, yet its vacuum step lies 0.26 ± 0.05 V from that of the stack with no layer, for an unknown cause. So the zero of these shifts is unsure by about that much, and those from the blank were mostly more negative than the measured ones. This layer's mean shift is negative from the blank and positive from the stack with no layer, so the calculation doesn't show which way it moves a threshold.", "threshold_shift_of_all_cells_V": {"mean": -0.248, "standard_error": 0.075, "cells": 127, "mean_from_the_stack_with_no_layer": 0.017}, "r2SCAN": {"vacuum_step_hafnia_less_silica_eV": -0.887, "slab_gap_eV": 4.248, "highest_filled_state_shares": {"O": 0.95, "Si": 0.0, "Hf": 0.04, "B": 0.0, "Mg": 0.0}, "lowest_empty_state_shares": {"O": 0.48, "Si": 0.04, "Hf": 0.46, "B": 0.0, "Mg": 0.01}, "threshold_shift_V": -0.657, "largest_force_left_eV_per_angstrom": 0.098, "dopants": {"B": {"effective_coordination_number": 2.93, "oxygen_bond_angstrom": 1.38, "share_of_its_oxygens_on_Si": 0.5, "share_of_its_oxygens_on_Hf": 0.5}, "Mg": {"effective_coordination_number": 4.67, "oxygen_bond_angstrom": 2.04, "share_of_its_oxygens_on_Si": 0.46, "share_of_its_oxygens_on_Hf": 0.69}}, "Si_O_Si_bridges": 41, "oxygens_on_one_Si": 14, "O_O_bonds": 0}, "structure_from_the_learned_potentials": {"cell_angstrom": [10.5, 10.5, 28.0], "elements": "O Si Si Si O O O Si O O O O O O O Si O O Si Si O O Si O O Si O O Si O Si O Si O Si O O O Si O O O O O Si Si O O O Si O O O O Si O O Si O O O O O Si O Si O Si Si Si O O O O O Hf O Hf O O Hf Hf Hf Hf Hf O O O Hf O O O O Hf O Hf O O O O O O O O O O O O O Hf O Hf Hf O Hf Hf O O O O Hf Hf O O O Hf O O Hf O Hf Hf Hf O O O Hf O O O O Hf O O B O O Mg O Mg O Mg O O Mg Mg B O O O Mg", "tags": "11101010011010101100010010001110100001111110111101101010100001010011101011112111111121212122222122121222122212212221111121112221112222112212212111111111111111111", "positions_angstrom": [[1.107, 8.054, 12.632], [6.319, 9.666, 10.203], [2.069, 8.75, 11.501], [6.634, 8.382, 7.37], [6.873, 2.299, 17.199], [3.826, 2.789, 8.685], [7.636, 0.016, 10.632], [9.465, 2.589, 8.137], [0.504, 2.255, 7.674], [9.06, 4.702, 13.43], [1.268, 8.435, 10.088], [0.215, 10.23, 7.631], [4.474, 8.988, 13.457], [9.564, 5.928, 5.95], [5.073, 0.191, 10.002], [0.152, 10.073, 5.996], [0.267, 3.259, 11.533], [6.192, 2.572, 10.278], [8.408, 1.641, 5.701], [4.251, 2.934, 7.145], [5.741, 6.997, 7.372], [3.452, 7.915, 11.316], [5.97, 5.375, 7.292], [7.142, 5.053, 6.229], [7.176, 4.599, 11.454], [5.689, 0.572, 5.963], [8.088, 7.968, 6.826], [10.138, 7.206, 8.26], [10.495, 1.856, 10.733], [1.182, 5.445, 12.739], [6.177, 4.201, 10.226], [8.391, 1.663, 7.335], [3.479, 3.56, 10.112], [6.766, 9.087, 8.812], [2.854, 0.858, 6.008], [1.548, 0.157, 5.336], [4.211, 0.313, 5.293], [1.205, 1.177, 9.85], [10.402, 7.544, 9.88], [6.893, 7.953, 17.309], [4.634, 4.643, 10.491], [8.234, 9.976, 13.043], [2.109, 4.388, 10.3], [4.683, 4.481, 6.846], [1.169, 6.806, 13.677], [4.786, 8.003, 12.243], [7.513, 2.671, 13.464], [9.308, 2.265, 9.707], [3.076, 2.492, 6.083], [6.814, 8.861, 15.9], [0.017, 6.006, 10.511], [6.43, 4.784, 8.728], [9.327, 8.505, 10.78], [9.149, 4.119, 7.741], [7.57, 4.23, 13.001], [2.651, 0.53, 7.619], [2.254, 10.225, 12.15], [9.586, 7.378, 6.727], [9.504, 0.503, 5.302], [8.792, 3.213, 5.302], [6.974, 1.133, 5.112], [3.698, 2.29, 11.137], [6.045, 9.573, 6.457], [5.137, 1.522, 10.924], [5.433, 1.809, 6.999], [8.686, 4.574, 6.247], [10.037, 0.588, 11.689], [8.822, 9.908, 11.542], [0.853, 4.812, 11.277], [1.196, 0.878, 8.252], [9.878, 7.939, 16.844], [10.424, 8.464, 5.83], [8.504, 2.343, 19.214], [2.703, 0.364, 15.0], [1.399, 2.423, 19.286], [3.064, 3.491, 18.603], [10.198, 1.183, 21.073], [5.006, 6.577, 17.353], [6.545, 5.356, 17.806], [8.715, 4.854, 18.838], [6.915, 0.852, 13.904], [10.351, 3.677, 18.747], [10.035, 9.007, 18.732], [8.355, 6.362, 17.599], [6.698, 4.962, 22.461], [3.858, 4.977, 17.498], [4.949, 8.914, 22.826], [4.953, 2.863, 19.194], [4.949, 7.546, 21.355], [2.915, 2.176, 17.04], [3.194, 3.711, 20.876], [6.698, 6.43, 21.067], [10.201, 3.711, 20.878], [10.197, 4.96, 22.464], [3.196, 1.182, 21.07], [8.448, 1.086, 17.497], [4.945, 3.664, 22.826], [1.45, 8.91, 22.827], [8.709, 7.56, 19.226], [10.197, 6.43, 21.071], [7.43, 7.903, 14.804], [1.45, 3.664, 22.838], [1.447, 0.853, 22.888], [8.448, 0.857, 22.887], [5.208, 9.202, 15.976], [8.444, 6.108, 22.885], [6.705, 3.709, 20.878], [4.949, 0.855, 22.88], [1.37, 4.818, 18.24], [4.948, 2.296, 21.354], [6.705, 8.959, 20.872], [4.251, 0.601, 16.604], [1.447, 7.545, 21.353], [1.447, 6.107, 22.885], [8.448, 7.547, 21.353], [1.227, 0.973, 16.326], [4.823, 10.277, 18.388], [2.356, 6.878, 14.716], [8.169, 10.095, 18.706], [5.255, 1.137, 14.922], [10.198, 10.207, 22.458], [3.22, 8.874, 18.682], [10.371, 0.188, 17.626], [8.928, 5.23, 16.062], [3.2, 6.431, 21.071], [6.7, 10.21, 22.457], [10.2, 8.96, 20.871], [3.223, 7.544, 17.112], [6.828, 3.567, 18.709], [1.36, 8.159, 19.196], [1.447, 2.298, 21.362], [8.45, 2.3, 21.36], [3.197, 10.207, 22.457], [8.453, 3.665, 22.837], [10.303, 7.203, 14.592], [9.99, 2.645, 16.96], [3.197, 4.959, 22.462], [6.702, 1.181, 21.068], [4.912, 7.657, 19.163], [4.95, 6.107, 22.888], [8.451, 8.914, 22.828], [10.075, 3.69, 15.101], [3.197, 8.959, 20.87], [7.565, 10.376, 15.848], [10.356, 8.292, 15.564], [0.276, 1.733, 14.644], [6.674, 5.184, 14.023], [2.145, 5.786, 16.553], [2.489, 10.148, 17.36], [6.426, 9.197, 18.94], [0.345, 9.488, 15.211], [3.752, 8.147, 15.115], [5.089, 6.476, 15.269], [5.996, 8.5, 11.273], [0.794, 0.064, 13.551], [3.83, 0.338, 13.404], [5.615, 6.101, 14.074], [1.154, 4.544, 15.412], [5.52, 0.954, 12.392], [5.17, 6.552, 12.861], [8.493, 6.36, 14.469]]}, "structure_after_r2SCAN": {"cell_angstrom": [10.5, 10.5, 28.0], "elements": "O Si Si Si O O O Si O O O O O O O Si O O Si Si O O Si O O Si O O Si O Si O Si O Si O O O Si O O O O O Si Si O O O Si O O O O Si O O Si O O O O O Si O Si O Si Si Si O O O O O Hf O Hf O O Hf Hf Hf Hf Hf O O O Hf O O O O Hf O Hf O O O O O O O O O O O O O Hf O Hf Hf O Hf Hf O O O O Hf Hf O O O Hf O O Hf O Hf Hf Hf O O O Hf O O O O Hf O O B O O Mg O Mg O Mg O O Mg Mg B O O O Mg", "tags": "11101010011010101100010010001110100001111110111101101010100001010011101011112111111121212122222122121222122212212221111121112221112222112212212111111111111111111", "positions_angstrom": [[1.244, 7.957, 12.602], [6.334, 9.605, 10.221], [2.206, 8.579, 11.409], [6.634, 8.382, 7.37], [7.061, 1.912, 16.973], [3.826, 2.789, 8.685], [7.657, -0.053, 10.639], [9.465, 2.589, 8.137], [0.504, 2.255, 7.674], [9.186, 4.424, 13.298], [1.342, 8.284, 10.042], [0.215, 10.23, 7.631], [4.54, 8.726, 13.376], [9.564, 5.928, 5.95], [5.056, 0.089, 10.03], [0.152, 10.073, 5.996], [0.321, 3.162, 11.488], [6.171, 2.466, 10.205], [8.408, 1.641, 5.701], [4.251, 2.934, 7.145], [5.741, 6.997, 7.372], [3.544, 7.676, 11.221], [5.97, 5.375, 7.292], [7.142, 5.053, 6.229], [7.296, 4.399, 11.364], [5.689, 0.572, 5.963], [8.088, 7.968, 6.826], [10.138, 7.206, 8.26], [10.498, 1.765, 10.716], [1.261, 5.321, 12.63], [6.206, 4.1, 10.189], [8.391, 1.663, 7.335], [3.511, 3.508, 10.125], [6.766, 9.087, 8.812], [2.854, 0.858, 6.008], [1.548, 0.157, 5.336], [4.211, 0.313, 5.293], [1.222, 1.12, 9.843], [10.438, 7.462, 9.862], [6.985, 7.505, 17.11], [4.683, 4.56, 10.529], [8.27, 9.79, 13.006], [2.134, 4.33, 10.228], [4.683, 4.481, 6.846], [1.24, 6.643, 13.574], [4.883, 7.772, 12.152], [7.638, 2.416, 13.382], [9.316, 2.218, 9.697], [3.076, 2.492, 6.083], [6.895, 8.473, 15.738], [0.016, 5.913, 10.466], [6.43, 4.784, 8.728], [9.382, 8.425, 10.743], [9.149, 4.119, 7.741], [7.691, 3.966, 12.893], [2.651, 0.53, 7.619], [2.414, 10.059, 12.021], [9.586, 7.378, 6.727], [9.504, 0.503, 5.302], [8.792, 3.213, 5.302], [6.974, 1.133, 5.112], [3.712, 2.228, 11.134], [6.045, 9.573, 6.457], [5.133, 1.439, 10.922], [5.433, 1.809, 6.999], [8.686, 4.574, 6.247], [10.052, 0.48, 11.635], [8.854, 9.805, 11.512], [0.871, 4.709, 11.193], [1.196, 0.878, 8.252], [9.932, 7.554, 16.701], [10.424, 8.464, 5.83], [8.6, 1.866, 19.05], [2.8, -0.095, 14.938], [1.503, 1.964, 19.104], [3.163, 3.072, 18.456], [10.297, 0.672, 20.901], [5.097, 6.137, 17.182], [6.634, 4.895, 17.606], [8.793, 4.378, 18.675], [6.972, 0.638, 13.887], [10.457, 3.225, 18.593], [10.136, 8.552, 18.588], [8.434, 5.902, 17.461], [6.797, 4.451, 22.289], [3.93, 4.566, 17.341], [5.048, 8.403, 22.654], [5.053, 2.384, 18.982], [5.048, 7.035, 21.183], [3.014, 1.792, 16.889], [3.292, 3.201, 20.703], [6.796, 5.919, 20.895], [10.3, 3.2, 20.706], [10.296, 4.45, 22.292], [3.294, 0.672, 20.898], [8.579, 0.628, 17.36], [5.044, 3.154, 22.654], [1.549, 8.4, 22.655], [8.8, 7.093, 19.065], [10.296, 5.92, 20.899], [7.472, 7.549, 14.589], [1.549, 3.153, 22.666], [1.546, 0.342, 22.716], [8.546, 0.346, 22.715], [5.309, 8.861, 15.855], [8.543, 5.598, 22.713], [6.804, 3.198, 20.706], [5.048, 0.344, 22.708], [1.452, 4.391, 18.105], [5.047, 1.785, 21.182], [6.804, 8.448, 20.7], [4.354, 0.206, 16.563], [1.546, 7.034, 21.18], [1.545, 5.596, 22.713], [8.547, 7.037, 21.181], [1.33, 0.587, 16.251], [4.948, 9.823, 18.297], [2.393, 6.62, 14.643], [8.268, 9.627, 18.547], [5.311, 0.83, 14.886], [10.297, 9.697, 22.286], [3.318, 8.422, 18.548], [10.487, -0.229, 17.557], [9.083, 4.847, 15.915], [3.298, 5.92, 20.899], [6.799, 9.7, 22.285], [10.299, 8.449, 20.699], [3.338, 7.152, 16.965], [6.934, 3.11, 18.521], [1.457, 7.678, 19.023], [1.546, 1.787, 21.19], [8.549, 1.789, 21.188], [3.296, 9.696, 22.285], [8.552, 3.154, 22.664], [10.344, 6.949, 14.433], [10.128, 2.218, 16.795], [3.296, 4.449, 22.29], [6.8, 0.671, 20.895], [5.019, 7.174, 19.0], [5.048, 5.597, 22.716], [8.55, 8.403, 22.656], [10.22, 3.305, 14.936], [3.296, 8.448, 20.698], [7.656, 9.977, 15.741], [10.405, 7.978, 15.454], [0.45, 1.371, 14.511], [6.769, 4.889, 13.909], [2.237, 5.398, 16.41], [2.593, 9.779, 17.311], [6.543, 8.711, 18.78], [0.407, 9.176, 15.148], [3.803, 7.87, 15.024], [5.134, 6.154, 15.103], [6.07, 8.373, 11.222], [0.986, -0.3, 13.492], [3.938, 0.089, 13.37], [5.732, 5.834, 13.928], [1.293, 4.148, 15.252], [5.568, 0.856, 12.373], [5.335, 6.32, 12.711], [8.602, 6.031, 14.356]]}, "run_times": ["melt and quench of 2 cells with the learned potential PET-MAD, 64 runs (161 atoms): 2,740 to 5,607 s each on 4 vCPUs (AMD EPYC, Intel Xeon).", "r²SCAN relaxation, 128 runs (161 atoms): 110 to 922 s each on 16 vCPUs (AMD EPYC, Intel Xeon).", "HSE06 single point, 4 runs (161 atoms): 529 to 701 s each on 16 vCPUs (AMD EPYC, Intel Xeon)."]}